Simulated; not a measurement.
{"material": "amorphous SiO₂/largely crystalline HfO₂ with an oxide layer of 50% Nb and 50% Zr", "family": "dipole layers between amorphous silica and largely crystalline hafnia", "design": {"dopant": "Nb", "codopant": "Zr", "share": 50}, "added_cations_1e14_per_cm2": {"Nb": 3.63, "Zr": 3.63}, "method": "Learned potentials made this structure. NEP89 quenched the two films, and PET-MAD relaxed them, and then, with every mass set to 25 u, melted the middle of the stack at 5000 K, held it at 3200 K for 4.5 ps, cooled it to 1400 K in 9 ps and then to 100 K, and relaxed it. r²SCAN at 500 eV (PAW, Γ point, dipole correction) then relaxed it for up to 12 steps, towards 0.12 eV/Å. Atoms tagged 0 stayed where the potentials put them, and those tagged 2 moved as one body. The undoped stacks' and crystalline oxides' values were calculated beforehand in the DFT code, with the same PAW files. A threshold shift is the vacuum step of a blank, which is the same stack with a layer of HfO₂, less this stack's.", "check_against_measurements": "This method missed its check: for six elements, differences between mean shifts were 0.32 V off, where 0.25 was allowed and predicting no change gives 0.44. That supports a large change's direction, and not its size. The other quantities are unchecked. No measured shift was compared for Nb. No measured shift was compared for Zr.", "limits": "There is no silicon channel, gate metal or fixed charge, and the layer was put at the interface by hand. The potentials have no explicit long-range electrostatics. PET-MAD's energies favour large dipoles more than r²SCAN's do, so it probably exaggerates differences between layers. The slab's free faces can set its gap. The melt's height is fixed by an assumed volume for each oxide, which the added thickness mostly repeats.", "note": "This is one small glass. Its step scatters from glass to glass by 0.6 to 1.2 V, depending on the layer, so only the mean of many is a prediction. A state's shares are as the DFT code divides it among the atoms, and another division would give other shares.", "zero_of_the_shifts": "The blank only adds HfO₂ to HfO₂, which should shift nothing, yet its vacuum step lies 0.26 ± 0.05 V from that of the stack with no layer, for an unknown cause. So the zero of these shifts is unsure by about that much, and those from the blank were mostly more negative than the measured ones. This layer's mean shift is negative from the blank and positive from the stack with no layer, so the calculation doesn't show which way it moves a threshold.", "threshold_shift_of_all_cells_V": {"mean": -0.132, "standard_error": 0.067, "cells": 126, "mean_from_the_stack_with_no_layer": 0.133}, "r2SCAN": {"vacuum_step_hafnia_less_silica_eV": -1.086, "slab_gap_eV": 3.422, "highest_filled_state_shares": {"Si": 0.0, "O": 0.95, "Hf": 0.05, "Nb": 0.0, "Zr": 0.0}, "lowest_empty_state_shares": {"Si": 0.0, "O": 0.34, "Hf": 0.06, "Nb": 0.54, "Zr": 0.07}, "threshold_shift_V": -0.827, "largest_force_left_eV_per_angstrom": 0.11, "dopants": {"Nb": {"effective_coordination_number": 4.27, "oxygen_bond_angstrom": 1.889, "share_of_its_oxygens_on_Si": 0.06, "share_of_its_oxygens_on_Hf": 0.65}, "Zr": {"effective_coordination_number": 5.86, "oxygen_bond_angstrom": 2.118, "share_of_its_oxygens_on_Si": 0.25, "share_of_its_oxygens_on_Hf": 0.7}}, "Si_O_Si_bridges": 44, "oxygens_on_one_Si": 8, "O_O_bonds": 0}, "structure_from_the_learned_potentials": {"cell_angstrom": [10.5, 10.5, 30.0], "elements": "Si Si O O O O Si Si O Si Si Si O O Si O O O O O Si Si Si O Si Si O O Si Si O Si O O O O O Si Si O O O O O O O O O O O Si O Si O O O Si O O O Si O O O O O O O O Si Si O O O O O O O O Hf Hf O Hf Hf O O Hf O O Hf Hf O O O Hf O O O O O O O Hf O O Hf Hf Hf Hf O O Hf Hf O O O Hf Hf O O O O O O Hf O O Hf Hf O O O O Hf O O Hf O O O Hf O Hf O O O Nb O O O O O Nb Zr O O Zr Nb Nb O O O O Zr O O O O Zr O", "tags": "01010001011101111101010101100000111011110001101110110101101000011001101012222211222222211221121212121111111222211221222111212212121221111122111111111111111111111111111111", "positions_angstrom": [[0.085, 1.847, 6.548], [1.019, 8.153, 9.619], [5.733, 1.923, 9.21], [1.351, 2.504, 11.072], [9.48, 2.924, 5.917], [9.494, 8.159, 6.488], [8.336, 3.964, 6.544], [5.773, 8.319, 13.585], [6.788, 7.422, 6.258], [2.891, 2.138, 11.329], [6.928, 1.942, 10.273], [3.307, 9.778, 14.653], [6.843, 3.628, 5.969], [5.344, 5.492, 10.79], [4.393, 6.723, 11.215], [3.312, 4.908, 13.632], [7.005, 3.425, 10.952], [9.276, 1.133, 14.828], [8.656, 5.58, 6.439], [1.072, 2.998, 14.896], [0.212, 9.227, 6.839], [0.173, 3.434, 11.597], [4.4, 2.756, 8.816], [9.783, 2.604, 12.699], [8.275, 7.118, 6.92], [8.626, 7.295, 10.064], [2.766, 9.397, 13.175], [4.267, 8.167, 5.477], [3.259, 9.254, 6.227], [3.869, 7.798, 8.595], [1.657, 8.867, 6.116], [5.261, 3.991, 6.23], [4.286, 4.233, 18.459], [7.934, 6.049, 10.88], [0.792, 0.433, 12.918], [4.216, 2.88, 5.605], [1.305, 8.986, 10.989], [1.876, 10.092, 12.018], [6.781, 4.98, 11.406], [3.689, 3.039, 10.229], [1.594, 2.156, 5.999], [10.28, 0.24, 6.352], [2.362, 7.375, 9.023], [4.595, 7.854, 10.06], [3.516, 0.821, 15.075], [8.092, 7.309, 8.54], [8.383, 1.583, 9.633], [1.493, 6.722, 13.852], [2.875, 0.525, 11.122], [3.715, 9.208, 7.797], [7.658, 9.915, 11.646], [8.201, 8.768, 10.639], [5.203, 6.975, 6.156], [8.876, 0.074, 12.43], [8.313, 3.641, 8.124], [5.054, 3.664, 15.202], [9.818, 1.056, 13.273], [0.012, 2.103, 8.15], [10.264, 7.165, 10.001], [4.516, 6.73, 7.596], [3.172, 1.799, 6.276], [5.078, 5.465, 5.53], [3.427, 1.845, 7.887], [0.842, 4.745, 12.288], [9.825, 3.706, 10.241], [3.462, 0.288, 5.72], [4.916, 3.97, 7.842], [2.336, 9.024, 15.754], [6.685, 0.622, 11.172], [9.313, 2.744, 9.018], [2.094, 5.66, 12.79], [0.502, 9.185, 8.458], [10.22, 4.807, 16.826], [4.415, 4.172, 22.711], [1.938, 2.416, 24.468], [4.747, 5.921, 24.522], [9.997, 2.414, 24.523], [1.938, 5.919, 24.469], [6.01, 2.82, 20.47], [9.808, 1.969, 19.28], [3.304, 9.418, 22.995], [7.187, 9.42, 24.467], [5.892, 7.667, 24.097], [0.641, 4.164, 24.098], [4.415, 0.669, 22.711], [1.887, 7.669, 22.51], [0.64, 7.665, 24.097], [0.424, 6.053, 20.726], [2.871, 7.974, 18.664], [0.643, 0.665, 24.098], [8.555, 9.417, 22.995], [8.358, 5.983, 20.966], [5.77, 9.275, 20.674], [9.667, 0.666, 22.71], [2.136, 6.913, 15.695], [7.137, 7.665, 22.51], [2.897, 9.461, 20.819], [1.938, 9.417, 24.468], [8.373, 7.072, 18.634], [7.189, 5.92, 24.47], [6.264, 5.592, 16.349], [7.344, 9.425, 16.367], [7.639, 4.205, 20.276], [2.866, 0.185, 18.47], [5.359, 0.636, 18.998], [10.138, 6.282, 18.578], [1.125, 4.182, 20.534], [3.304, 5.921, 22.996], [5.89, 0.668, 24.098], [4.746, 9.418, 24.522], [7.185, 2.417, 24.467], [1.944, 7.366, 20.411], [6.937, 0.521, 20.356], [9.998, 5.915, 24.52], [1.887, 4.168, 22.512], [6.378, 1.767, 16.582], [8.554, 2.415, 22.996], [8.554, 5.916, 22.995], [4.744, 2.421, 24.523], [0.397, 8.121, 19.341], [3.159, 2.637, 20.845], [0.451, 0.272, 19.261], [9.665, 4.164, 22.711], [8.126, 3.699, 15.32], [3.304, 2.42, 22.995], [7.137, 0.667, 22.511], [8.185, 0.682, 18.58], [5.889, 4.169, 24.099], [4.403, 9.249, 19.202], [7.134, 4.169, 22.512], [6.036, 5.58, 20.291], [1.887, 0.67, 22.51], [9.665, 7.667, 22.708], [7.2, 7.597, 20.255], [8.385, 2.212, 20.767], [9.719, 2.127, 17.192], [3.12, 2.973, 14.704], [9.72, 4.138, 19.49], [4.416, 7.67, 22.709], [9.997, 9.415, 24.522], [2.036, 0.944, 20.32], [10.051, 9.847, 16.848], [4.639, 4.201, 20.431], [1.473, 2.82, 18.79], [6.547, 7.34, 14.602], [4.69, 9.449, 17.081], [8.53, 0.274, 16.66], [5.812, 7.767, 18.625], [4.169, 6.948, 15.69], [6.729, 9.147, 12.684], [4.863, 9.242, 14.534], [2.849, 6.298, 11.487], [2.6, 4.025, 17.758], [1.262, 9.254, 17.889], [3.253, 2.46, 16.788], [3.157, 5.732, 20.908], [5.868, 7.852, 16.608], [9.967, 3.343, 15.809], [6.701, 3.735, 16.535], [6.582, 5.022, 13.0], [3.368, 2.419, 12.825], [0.696, 7.299, 17.01], [4.875, 7.259, 12.704], [4.595, 0.957, 17.109], [7.367, 3.858, 18.237], [0.505, 2.258, 20.946], [2.477, 4.889, 16.106], [8.222, 9.408, 20.8], [5.27, 5.544, 14.422], [1.714, 5.392, 18.794]]}, "structure_after_r2SCAN": {"cell_angstrom": [10.5, 10.5, 30.0], "elements": "Si Si O O O O Si Si O Si Si Si O O Si O O O O O Si Si Si O Si Si O O Si Si O Si O O O O O Si Si O O O O O O O O O O O Si O Si O O O Si O O O Si O O O O O O O O Si Si O O O O O O O O Hf Hf O Hf Hf O O Hf O O Hf Hf O O O Hf O O O O O O O Hf O O Hf Hf Hf Hf O O Hf Hf O O O Hf Hf O O O O O O Hf O O Hf Hf O O O O Hf O O Hf O O O Hf O Hf O O O Nb O O O O O Nb Zr O O Zr Nb Nb O O O O Zr O O O O Zr O", "tags": "01010001011101111101010101100000111011110001101110110101101000011001101012222211222222211221121212121111111222211221222111212212121221111122111111111111111111111111111111", "positions_angstrom": [[0.085, 1.847, 6.548], [1.031, 8.14, 9.601], [5.733, 1.923, 9.21], [1.382, 2.288, 10.971], [9.48, 2.924, 5.917], [9.494, 8.159, 6.488], [8.336, 3.964, 6.544], [6.071, 8.184, 13.526], [6.788, 7.422, 6.258], [2.939, 2.005, 11.262], [6.962, 1.856, 10.226], [3.568, 9.596, 14.568], [6.843, 3.628, 5.969], [5.505, 5.417, 10.682], [4.584, 6.658, 11.15], [3.588, 4.748, 13.572], [7.115, 3.33, 10.9], [9.542, 0.918, 14.784], [8.656, 5.58, 6.439], [1.363, 2.849, 14.854], [0.212, 9.227, 6.839], [0.32, 3.321, 11.56], [4.4, 2.756, 8.816], [10.011, 2.551, 12.763], [8.275, 7.118, 6.92], [8.692, 7.248, 10.031], [2.96, 9.242, 13.108], [4.267, 8.167, 5.477], [3.259, 9.254, 6.227], [3.869, 7.798, 8.595], [1.657, 8.867, 6.116], [5.261, 3.991, 6.23], [4.806, 3.846, 18.34], [8.06, 5.976, 10.834], [0.999, 0.314, 12.928], [4.216, 2.88, 5.605], [1.35, 8.916, 10.988], [2.04, 9.967, 11.993], [6.921, 4.888, 11.322], [3.688, 3.018, 10.226], [1.594, 2.156, 5.999], [10.28, 0.24, 6.352], [2.362, 7.375, 9.023], [4.664, 7.821, 10.019], [3.81, 0.636, 14.974], [8.092, 7.309, 8.54], [8.395, 1.525, 9.538], [1.735, 6.504, 13.851], [3.009, 0.392, 11.053], [3.715, 9.208, 7.797], [7.82, 9.894, 11.613], [8.298, 8.715, 10.618], [5.203, 6.975, 6.156], [9.082, 0.144, 12.234], [8.313, 3.641, 8.124], [5.334, 3.479, 15.158], [10.038, 0.967, 13.222], [0.012, 2.103, 8.15], [10.316, 7.108, 9.946], [4.516, 6.73, 7.596], [3.172, 1.799, 6.276], [5.078, 5.465, 5.53], [3.427, 1.845, 7.887], [1.123, 4.586, 12.184], [9.873, 3.633, 10.275], [3.462, 0.288, 5.72], [4.916, 3.97, 7.842], [2.669, 8.811, 15.709], [6.755, 0.525, 11.129], [9.313, 2.744, 9.018], [2.351, 5.493, 12.75], [0.502, 9.185, 8.458], [10.592, 4.59, 16.846], [4.987, 3.856, 22.629], [2.51, 2.101, 24.387], [5.319, 5.606, 24.441], [10.569, 2.098, 24.442], [2.51, 5.603, 24.388], [6.538, 2.497, 20.426], [10.321, 1.674, 19.213], [3.876, 9.102, 22.914], [7.759, 9.104, 24.386], [6.464, 7.352, 24.016], [1.212, 3.848, 24.017], [4.986, 0.354, 22.63], [2.459, 7.353, 22.428], [1.212, 7.349, 24.015], [0.961, 5.748, 20.718], [3.35, 7.718, 18.576], [1.215, 0.349, 24.017], [9.127, 9.102, 22.914], [8.903, 5.698, 20.855], [6.283, 8.999, 20.611], [10.239, 0.35, 22.629], [2.49, 6.686, 15.649], [7.709, 7.349, 22.428], [3.438, 9.147, 20.752], [2.51, 9.101, 24.387], [8.854, 6.856, 18.554], [7.761, 5.604, 24.388], [6.61, 5.397, 16.28], [7.771, 9.185, 16.307], [8.162, 3.907, 20.216], [3.333, -0.084, 18.424], [5.814, 0.367, 18.944], [10.58, 6.006, 18.61], [1.622, 3.881, 20.501], [3.875, 5.605, 22.914], [6.462, 0.352, 24.016], [5.318, 9.102, 24.441], [7.757, 2.101, 24.386], [2.485, 7.053, 20.327], [7.428, 0.248, 20.28], [10.57, 5.6, 24.439], [2.459, 3.852, 22.431], [6.67, 1.586, 16.559], [9.126, 2.099, 22.915], [9.126, 5.6, 22.914], [5.316, 2.105, 24.442], [0.9, 7.831, 19.354], [3.696, 2.308, 20.763], [0.946, -0.02, 19.215], [10.237, 3.848, 22.63], [8.431, 3.484, 15.331], [3.876, 2.104, 22.914], [7.709, 0.351, 22.43], [8.649, 0.43, 18.516], [6.461, 3.853, 24.018], [4.907, 8.984, 19.139], [7.706, 3.853, 22.431], [6.548, 5.262, 20.232], [2.459, 0.354, 22.429], [10.237, 7.351, 22.627], [7.709, 7.334, 20.181], [8.916, 1.911, 20.702], [10.168, 1.877, 17.136], [3.403, 2.772, 14.65], [10.209, 3.843, 19.453], [4.988, 7.354, 22.627], [10.569, 9.099, 24.441], [2.541, 0.641, 20.283], [10.494, 9.604, 16.783], [5.166, 3.878, 20.33], [1.943, 2.574, 18.754], [6.833, 7.159, 14.509], [5.136, 9.218, 17.008], [8.971, 0.019, 16.595], [6.281, 7.496, 18.561], [4.51, 6.754, 15.64], [7.076, 9.133, 12.8], [5.102, 9.054, 14.448], [3.065, 6.216, 11.477], [3.057, 3.77, 17.704], [1.694, 8.972, 17.856], [3.52, 2.182, 16.712], [3.707, 5.407, 20.825], [6.284, 7.612, 16.547], [10.284, 3.162, 15.798], [6.996, 3.526, 16.534], [6.78, 4.886, 12.916], [3.43, 2.277, 12.751], [1.115, 7.042, 17.02], [5.185, 7.182, 12.584], [4.922, 0.711, 17.079], [7.788, 3.648, 18.182], [1.025, 1.948, 20.897], [2.85, 4.658, 16.072], [8.74, 9.114, 20.707], [5.544, 5.355, 14.388], [2.212, 5.135, 18.762]]}, "run_times": ["melt and quench of 2 cells with the learned potential PET-MAD, 64 runs (170 atoms): 2,002 to 7,638 s each on 4 vCPUs (AMD EPYC, Intel Xeon).", "r²SCAN relaxation, 128 runs (170 atoms): 120 to 1,322 s each on 16 vCPUs (AMD EPYC, Intel Xeon).", "HSE06 single point, 4 runs (170 atoms): 693 to 792 s each on 16 vCPUs (AMD EPYC)."]}